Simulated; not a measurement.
{"formula": "Cd2ZnSe2S", "space_group": "Cmc2_1", "property": "piezoelectric response", "method": {"name": "r²SCAN+rVV10, from the Berry phases and stresses of strained cells, the Born charges and the vibrations at Γ, at 0 K, with the response to a field in r²SCAN", "program": "dft", "known_error": "In our tests of r²SCAN on three crystals like wurtzite, d₃₃ was 2 to 20% from the measured one, and a soft crystal's coefficients, or those whose electrons' and atoms' parts largely cancel, can be much further off."}, "notes": ["The coefficients are the independent ones of one domain, in Voigt's notation, with x along a and y in the plane of a and b. e is for a held strain, and d for a free crystal.", "The remaining notes are on the crystal's structure and ground state.", "The gap in r²SCAN+rVV10 is typically 20 to 30% too narrow, by our tests."], "values": {"largest_longitudinal_e_C_per_m2": 0.4, "largest_longitudinal_d_pC_per_N": 7.1, "largest_shear_d_pC_per_N": 10.3, "size_of_hydrostatic_d_pC_per_N": 0.1, "largest_longitudinal_g_mV_m_per_N": 78.1, "largest_thickness_coupling_k2_percent": 1.8, "largest_shear_thickness_coupling_k2_percent": 3.0, "largest_clamped_film_e31f_C_per_m2": 0.36, "largest_harvesting_figure_GPa": 1.5, "e_C_per_m2": {"e15": 0.15, "e24": 0.15, "e31": 0.18, "e32": 0.19, "e33": -0.4}, "d_pC_per_N": {"d15": 9.2, "d24": 9.0, "d31": 3.3, "d32": 3.6, "d33": -7.1}, "elastic_constants_GPa": {"C11": 89.4, "C12": 52.8, "C13": 43.5, "C22": 88.4, "C23": 43.2, "C33": 98.9, "C44": 16.6, "C55": 16.2, "C66": 17.8}}, "structure": {"cell": {"a": 12.505, "b": 7.166, "c": 6.708}, "sites": [["Cd", "8b", 0.1588, 0.1754, 0], ["Zn", "4a", 0, 0.3515, 0.4833], ["Se", "8b", 0.1557, 0.1793, 0.6059], ["S", "4a", 0, 0.3563, 0.1348]], "relaxed_in": "r²SCAN+rVV10", "starting_structure": "a calculated one from the Alexandria database"}, "ground_state": {"method": "r²SCAN+rVV10", "program": "dft", "energy_above_hull_meV_per_atom": 22, "magnetic_order": "none"}, "notes_on_the_results": {"notes": ["The longitudinal e is largest in size along c, at −0.40 C/m². Of that, +0.69 comes from the electrons with the atoms held, and −1.09 from the atoms' shifts, to which the vibration at 171 cm⁻¹ (62% Se and 32% Cd, by kinetic energy) gives −0.75.", "A plate's most nearly longitudinal thickness vibration has a coupling k² of up to 1.8%, with the plate's normal along c. Along it, the static permittivity with the cell held is 9.7, and the stiffness against stretching is 99 GPa. A shear thickness vibration's k² is up to 3.0%, with the normal along (x, y, z) = (0.00, 0.53, 0.85). Its motion is along (x, y, z) = (0.00, 0.89, −0.45), with an e of 0.25 C/m² in size and a stiffness at zero field of 23.1 GPa. The static permittivity along that normal is 9.6.", "In a film that its substrate holds in the plane, the transverse coefficient e₃₁,f, which is the charge on its faces for a stretch in the plane, is up to 0.36 C/m² in size, with the film's normal along c. With that normal, e₃₁,f is +0.36 C/m² for any stretch in the plane. Of the +0.36, −0.64 comes from the electrons with the atoms held, and +1.00 from the atoms' shifts, to which the vibration at 171 cm⁻¹ (62% Se and 32% Cd, by kinetic energy) gives +0.85. The harvesting figure e₃₁,f²/ε is up to 1.5 GPa, with the normal along c, where the film's relative permittivity is 9.9.", "In size, the largest longitudinal d is 7.1 pC/N, along c. The largest voltage coefficient g of a plate with electrodes on its faces, which is d over the free crystal's permittivity, both along its normal, is 78.1 mV m/N, along c. The largest shear coefficient of any cut is 10.3 pC/N in size, with the field along (x, y, z) = (0.00, 0.51, 0.86), and the shear in a plane that contains the field. The hydrostatic coefficient, which is the polarisation that an equal pressure on all sides gives, is 0.1 pC/N in size. For a field along the polar axis, in whichever sense gives the larger result, the least of the three principal strain coefficients is −3.6 pC/N."]}, "run_times": {"this_property": ["r²SCAN+rVV10 finite-difference Γ-point phonons with their ground state (12 atoms, 96 k-points): 8.4 min on 4 vCPUs (Intel Xeon 6975P-C).", "r²SCAN DFPT permittivity and Born charges with their ground state (12 atoms, 96 k-points, further k-points of its own for the field's response): 3.4 min on 4 vCPUs (Intel Xeon 6975P-C).", "r²SCAN+rVV10 single point with Berry-phase polarisation (12 atoms, 5×5×5 k-mesh): 74 s on 4 vCPUs (AMD EPYC).", "r²SCAN+rVV10 single point with Berry-phase polarisation, 6 runs (12 atoms, 5×5×5 k-mesh): 43 to 61 s each on 16 vCPUs (AMD EPYC), summing to 5.3 min.", "Together these used 2.3 vCPU-hours."]}}